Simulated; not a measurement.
{"formula": "Nb2MoO8", "space_group": "P1", "property": "band gap under pressure", "method": {"name": "r²SCAN, from cells of slightly less and more volume with the shape and atoms relaxed, at 0 K", "program": "dft", "known_error": "In our tests of r²SCAN on nine mostly stiff crystals without moments, the gap's dE/d ln V was on average 1.0 eV from the measured one and its dE/dP 7 meV per GPa, though a soft crystal's error per GPa can be many times that."}, "notes": ["The remaining notes are on the crystal's structure and ground state.", "The gap in r²SCAN is typically 20 to 30% too narrow, by our tests."], "caution": "Some of these results are doubtful; see the notes after them.", "values": {"gap_slope_with_pressure_meV_per_GPa": -16.5, "gap_slope_with_log_volume_eV": 2.22, "least_direct_gap_slope_with_log_volume_eV": null, "hydrostatic_bulk_modulus_GPa": 135}, "structure": {"cell": {"a": 3.855, "b": 3.982, "c": 10.274, "alpha": 89.59, "beta": 79.19, "gamma": 89.85}, "sites": [["Nb", "1a", 0, 0, 0], ["Nb", "1a", 0.3686, 0.1323, 0.2625], ["Mo", "1a", 0.2764, 0.1532, 0.6317], ["O", "1a", 0.1059, 0.0658, 0.8135], ["O", "1a", 0.238, 0.5828, 0.6315], ["O", "1a", 0.2877, 0.0742, 0.4492], ["O", "1a", 0.3681, 0.5784, 0.2603], ["O", "1a", 0.4761, 0.0607, 0.0486], ["O", "1a", 0.7226, 0.0939, 0.6315], ["O", "1a", 0.8936, 0.072, 0.2135], ["O", "1a", 0.9983, 0.5542, 0.0014]], "relaxed_in": "r²SCAN", "starting_structure": "a calculated one from the Alexandria database"}, "ground_state": {"method": "r²SCAN", "program": "dft", "energy_above_hull_meV_per_atom": 14, "band_gap_eV": 2.33, "magnetic_order": "none"}, "notes_on_the_results": {"notes": ["With 2% less and more volume (steps of 0.02 in ln V), and the shape and atoms relaxed, the pressure changes by +2.94 and −2.45 GPa, which is a bulk modulus of 135 GPa. Each 1% of volume changes a by 0.31%, b by 0.53% and c by 0.17%, and the angles too.", "The r²SCAN gap changes by −43 meV when squeezed and by +46 meV when stretched, so dE/d ln V is 2.22 eV and dE/dP is −16.5 meV per GPa.", "The least direct gap changes by +5 meV when squeezed and by +3 meV when stretched. Those make no single slope. The squeezed side alone gives a dE/d ln V of −0.25 eV and the stretched side 0.16, and neither counts as a result."]}, "run_times": {"this_property": ["r²SCAN relaxation in a fixed cell, 11 runs (11 atoms, 240 k-points): from 18 s (2 steps) to 37 s (8 steps) on 16 vCPUs, summing to 4.9 min.", "r²SCAN single point with band energies (11 atoms, 60 k-points, bands at 103 k-points): 7 s on 16 vCPUs (Intel Xeon).", "r²SCAN single point with band energies, 2 runs (11 atoms, 60 k-points): 15 s (bands at 70 k-points) and 15 s (bands at 84 k-points) on 4 vCPUs (AMD EPYC).", "Together these used 83 vCPU-minutes."]}}